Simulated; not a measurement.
{"formula": "Mn3Rh2Se8", "space_group": "C2/m", "property": "refractive index and optical absorption", "method": {"name": "r²SCAN by independent particles, moved to HSE06's gap, without excitons, local fields, phonons or spin–orbit coupling", "program": "dft", "known_error": "We have no test on magnets, and in our tests on 54 other crystals with direct gaps over 1.2 eV, it missed the refractive index measured below the gap by 3% on average."}, "notes": ["In a magnet one shift for all transitions is crude, and those within an ion's own shell, which colour many such crystals, are missing.", "HSE06 can hold up moments and open a false gap in a compound that is really a metal, as many with one d electron or a mixed valence are.", "The onsets share the error of HSE06's gap. In our tests on 44 magnetic insulators of 3d metals, HSE06 missed the measured gap, mostly an edge of absorption, by 0.7 eV on average, and was usually too wide.", "The remaining notes are on the crystal's structure and ground state.", "r²SCAN can choose the wrong magnetic order, or give one to a crystal that really has none."], "caution": "The crystal's structure or ground state is in some doubt; see the notes after the results.", "values": {"refractive_index_at_long_wavelengths": 4.17, "electronic_permittivity": 17.4, "refractive_index_at_589_nm": 3.57, "refractive_index_at_589_nm_by_polarisation": {"perpendicular to the bc plane": 3.82, "along b": 3.62, "along c": 3.35}, "birefringence_at_long_wavelengths": 0.746, "birefringence_at_589_nm": 0.469, "abbe_number": null, "onset_of_direct_absorption_at_1_per_μm_eV": 0.8, "onset_above_band_gap_eV": 0.24, "onset_of_direct_absorption_at_10_per_μm_eV": 1.15, "direct_absorption_at_589_nm_per_μm": 51, "efficiency_of_an_ideal_solar_cell_0.5_μm_thick_by_direct_absorption_percent": 15.6}, "structure": {"cell": {"a": 12.614, "b": 7.272, "c": 6.535, "beta": 109.35}, "sites": [["Mn", "2a", 0, 0, 0], ["Mn", "4h", 0, 0.2515, 0.5], ["Rh", "4i", 0.2512, 0, 0.5118], ["Se", "4i", 0.118, 0, 0.728], ["Se", "4i", 0.3775, 0, 0.2857], ["Se", "8j", 0.1284, 0.2403, 0.2819]], "relaxed_in": "r²SCAN", "starting_structure": "a calculated one from the Alexandria database"}, "ground_state": {"method": "r²SCAN", "program": "dft", "energy_above_hull_meV_per_atom": 73, "magnetic_order": "antiferromagnetic"}, "notes_on_the_results": {"notes": ["Every transition is moved up by 0.30 eV, which makes the least direct gap 0.63 eV, as in HSE06. The band gap in HSE06 is 0.56 eV, and without phonons nothing is absorbed between the two.", "The transition across r²SCAN's least direct gap is weak: its Kane energy 2|p|²/m is 0.31 eV, as a mean over polarisations. The first transition at that point whose mean Kane energy is 1 eV or more lies 1.15 eV higher.", "Some polarisation reaches 1 per μm at 0.64 eV, and at 0.95 eV all of them do, a spread of 0.31 eV. The first polarisation lies nearly perpendicular to the ab plane and the last nearly perpendicular to the bc plane, 71° apart.", "Up to 8 eV, the mean ε₂, smoothed by 0.1 eV, has a peak of 20 at 1.8 eV.", "Light of 589 nm lies above the direct gap, so the index there is the real part of a complex one, which we haven't tested and which can change fast with the wavelength. The mean index doesn't rise from 656 nm to 486, where it is 4.14 and 3.25, so it has no Abbe number.", "Sunlight (AM1.5G) offers 64.1 mA/cm² above the band gap of 0.56 eV, of which a film 500 nm thick on a mirror, with no reflection at its front, absorbs 57.1 by direct transitions. With only the radiative loss of a perfect absorber with that gap, a film's efficiency would be 15.6%.", "The remaining notes are on the crystal's structure and ground state.", "Without a U, the gap in r²SCAN of a compound with moments on an open d shell can be several times too narrow."]}, "run_times": {"this_property": ["HSE06 single point with band energies, 2 runs (26 atoms, 18 k-points, bands at 9 k-points, spin-polarised): 1.9 to 2.2 min each on 32 vCPUs (AMD EPYC).", "PBEsol+U single point, 6 runs (26 atoms, 4 k-points, spin-polarised): 14 to 17 s each on 4 vCPUs (AMD EPYC), summing to 95 s.", "PBEsol+U search for the lowest filling of the orbitals (26 atoms, 4 k-points, spin-polarised, light settings): 52 s on 4 vCPUs (AMD EPYC).", "r²SCAN single point with independent-particle optics (26 atoms, 168 k-points, 363 bands, k·p interpolation between the k-points, spin-polarised): 6.4 min on 16 vCPUs (AMD EPYC).", "r²SCAN single point with independent-particle optics (26 atoms, 168 k-points, 1 k-point for the optics, 82 empty bands, spin-polarised): 2.4 min on 16 vCPUs (AMD EPYC).", "Together these used 4.7 vCPU-hours."]}}